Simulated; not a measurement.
{"formula": "LiAgAl2Se4", "space_group": "I-4", "property": "band gap under pressure", "method": {"name": "r²SCAN, from cells of slightly less and more volume with the shape and atoms relaxed, at 0 K", "program": "dft", "known_error": "In our tests of r²SCAN on nine mostly stiff crystals without moments, the gap's dE/d ln V was on average 1.0 eV from the measured one and its dE/dP 7 meV per GPa, though a soft crystal's error per GPa can be many times that."}, "notes": ["The remaining notes are on the crystal's structure and ground state.", "r²SCAN puts Cu's and Ag's filled d levels too high, so such a compound's gap is typically 0.6 to 1.1 eV too narrow, and can close."], "values": {"gap_slope_with_pressure_meV_per_GPa": 85.6, "gap_slope_with_log_volume_eV": -4.15, "least_direct_gap_slope_with_log_volume_eV": -4.15, "hydrostatic_bulk_modulus_GPa": 48.5}, "structure": {"cell": {"a": 5.94, "c": 10.84}, "sites": [["Li", "2a", 0, 0, 0], ["Ag", "2c", 0, 0.5, 0.25], ["Al", "2b", 0, 0, 0.5], ["Al", "2d", 0, 0.5, 0.75], ["Se", "8g", 0.2193, 0.2571, 0.6209]], "relaxed_in": "r²SCAN", "starting_structure": "a calculated one, made by putting other elements into a structure from the Materials Project or the Crystallography Open Database and relaxing it with the learned potential PET-OMat"}, "ground_state": {"method": "r²SCAN", "program": "dft", "energy_above_hull_meV_per_atom": 0, "band_gap_eV": 2.61, "magnetic_order": "none"}, "notes_on_the_results": {"notes": ["With 2% less and more volume (steps of 0.02 in ln V), and the shape and atoms relaxed, the pressure changes by +1.01 and −0.93 GPa, which is a bulk modulus of 48.5 GPa. Each 1% of volume changes a by 0.33% and c by 0.33%.", "The r²SCAN gap changes by +84 meV when squeezed and by −82 meV when stretched, so dE/d ln V is −4.15 eV and dE/dP is 85.6 meV per GPa.", "The least direct gap changes by +84 meV when squeezed and by −82 meV when stretched, so its dE/d ln V is −4.15 eV and its dE/dP is 85.6 meV per GPa."]}, "run_times": {"this_property": ["r²SCAN relaxation in a fixed cell, 3 runs (8 atoms, 200 k-points): from 13 s (2 steps) to 40 s (3 steps) on 4 vCPUs (Intel Xeon), summing to 92 s.", "r²SCAN relaxation in a fixed cell, 4 runs (8 atoms, 200 k-points): from 10 s to 24 s (both of those: 1 step) on 16 vCPUs (Intel Xeon), summing to 57 s.", "r²SCAN single point with band energies, 3 runs (8 atoms, 4×4×4 k-mesh, bands at 46 k-points): 20 to 21 s each on 4 vCPUs (Intel Xeon), summing to 61 s.", "Together these used 25 vCPU-minutes."]}}